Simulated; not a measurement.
{"formula": "GdF3", "space_group": "Pnma", "property": "electric field gradients and quadrupole couplings", "method": {"name": "r²SCAN", "program": "dft", "known_error": "In our tests on 74 crystals, none a known magnet or with a U, 83 quadrupole couplings lay typically 10% from the measured ones, but small ones can be far off, and in four salts with nearly degenerate d orbitals Fe's Mössbauer splittings were mostly 1.6 to 3 times too large."}, "notes": ["The gradients are for atoms at rest. Vzz is the tensor's principal value of largest size. A coupling is the size of eQVzz/h, for the isotope's tabulated quadrupole moment Q (Stone, IAEA, INDC(NDS)-0833, 2021). A site's number counts its element's sites in the structure's order.", "Spin–orbit coupling is left out, which can move the gradients at and beside Gd. In our tests it moved some heavy elements' by next to nothing, and Bi's in Bi₂Se₃ by over half.", "The gradient at Gd is less sure than the known error says: in our tests on three metals, Gd's was 0.4 to 1.6 times the measured one.", "The gradients are those of the magnetic state, whose order, uneven filling of the orbitals or slight distortion can give a site a gradient or an asymmetry that the structure's symmetry forbids. Where it makes a site's atoms differ, the largest is given. An NQR line leaves out the hyperfine field of that order, which would split it.", "The remaining notes are on the crystal's structure and ground state.", "The gap of a halide in r²SCAN is typically 25 to 35% too narrow, by our tests.", "r²SCAN can choose the wrong magnetic order, or give one to a crystal that really has none."], "caution": "The crystal's structure or ground state is in some doubt; see the notes after the results.", "values": {"sites": {"Gd": {"Vzz_1e21_V_per_m2": 13.4, "asymmetry": 0.39, "Vzz_axis": "towards a neighbouring F", "isotope": "155Gd", "quadrupole_coupling_size_MHz": 411, "highest_NQR_line_MHz": 210}, "F1": {"Vzz_1e21_V_per_m2": -4.92, "asymmetry": 0.33}, "F2": {"Vzz_1e21_V_per_m2": -4.59, "asymmetry": 0.48}}}, "structure": {"cell": {"a": 6.561, "b": 6.982, "c": 4.387}, "sites": [["Gd", "4c", 0.1314, 0.25, 0.0647], ["F", "4c", 0.4798, 0.25, 0.9199], ["F", "8d", 0.1653, 0.564, 0.8878]], "relaxed_in": "r²SCAN", "starting_structure": "a calculated one from the Open Quantum Materials Database"}, "ground_state": {"method": "r²SCAN", "program": "dft", "energy_above_hull_meV_per_atom": 0, "magnetic_order": "ferromagnetic", "kind_of_order_is_decided_in_this_method": false}, "notes_on_the_results": {"notes": ["The remaining notes are on the crystal's structure and ground state.", "The magnetic order is undecided, since the lowest states are too close to rank with confidence.", "The gap depends on the order: in r²SCAN and on the same k-points, another state, with opposed spins and no net moment, has a gap that is 0.13 eV wider."]}, "run_times": {"this_property": ["r²SCAN single point with electric field gradients (16 atoms, 180 k-points, spin-polarised): 24 s on 16 vCPUs (AMD EPYC)."]}}